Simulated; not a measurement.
{"material": "amorphous Ge₄₅Si₁₈Se₃₇", "family": "selector and phase-change alloys", "design": {"base": "Ge", "second": "Se", "second_percent": 37, "third": "Si", "third_percent": 18, "fourth": null, "fourth_percent": 0}, "nominal_atomic_percent": {"Ge": 45.0, "Se": 37.0, "Si": 18.0}, "method": "One cell of this glass, which learned potentials quenched from the melt and DFT then relaxed. One cell's values scatter about the glass's. The melts were cooled under a load, which was chosen to bring six trial glasses near their measured densities. So fast a quench leaves more disorder than a real glass has, and the composition may really crystallise or unmix. VASP then calculated the cells in r²SCAN+rVV10 at one k-point, without spin. A cell counts as relaxed if no force is over 0.15 eV/Å. A learned potential proposes how the ions follow a strain or a field, and directions in which it slides are pinned. That can leave one cell's modulus a fifth too high. The moduli are Voigt's averages, an upper bound. Neighbours are counted within 0.4 Å of the sum of their covalent radii but not across four-membered rings, and their means are over the atoms. The mean bond length averages each kind of bond's median. The formation energy is from the elements' crystals and molecules, whose runs had their own cutoff and k-meshes, with no correction. The electrons' responses are plain r²SCAN's. The spectrum is of independent electrons on a finer mesh, with the empty bands raised by HSE06's shift. Tauc's line is fitted where α is 100,000 to 400,000 per cm. The index is at 1550 nm, from that spectrum alone. The index leaves out the defects' absorption, below the Tauc gap or under 0.25 eV in r²SCAN. A nearly gapless cell's index can be a fifth from the others'.", "check_against_measurements": {"summary": "Against measurements on chalcogenide films and glasses, this method's mean error, and its root-mean-square error in a change, were: density 3% low and 4% (32 cases, and 1 with no value); Young's modulus 14% low and 20% (32 cases); index 7% high and 11% (18 cases); dielectric constant κ 4% high and 24% (8 cases, and 2 with no value); Tauc gap 22% low and 29% (27 cases). Over amorphous materials of all sorts, they were 1% high and 2% for 50 bond lengths, and 1% high and 13% for 53 coordination numbers. Between like materials the Tauc gap did no better than predicting no change. There were too few cases to judge dielectric constant κ. No formation energy or thermal conductivity was compared.", "properties": {"density": {"bar": "met", "least_change_taken_as_resolved": "10%"}, "Young's modulus": {"bar": "missed, with an error in a change of 20%, against a bar of 13% and 44% for predicting no change", "least_change_taken_as_resolved": "22%"}, "refractive index": {"bar": "missed, with an error in a change of 11%, against a bar of 3.5% and 22% for predicting no change", "least_change_taken_as_resolved": "13%"}, "mean bond length": {"bar": "missed, with an error in a change of 2.7% among films, against a bar of 2% and 22% for predicting no change", "least_change_taken_as_resolved": "4%"}, "mean coordination number": {"bar": "missed, with an error in a change of 13% (15% among films), against a bar of 10% and 69% for predicting no change", "least_change_taken_as_resolved": "17%"}}, "failed": {"Tauc gap, between like materials": "an error in a change of 29%, against a bar of 9% and 24% for predicting no change"}}, "atoms_in_the_cell": {"Ge": 45, "Se": 37, "Si": 18}, "density_g_per_cm3": 4.335, "youngs_modulus_gpa": 44.125, "mean_coordination": 3.22, "mean_bond_length_angstrom": 2.417, "formation_energy_ev_per_atom": -0.064, "bulk_modulus_gpa": 30.644, "shear_modulus_gpa": 17.51, "failures": [], "structure_from_the_learned_potential": {"cubic_cell_side_angstrom": 13.713, "positions_angstrom": {"Ge": [[2.511, 11.398, 11.519], [5.606, 7.465, 9.848], [0.612, 5.469, 6.439], [4.911, 5.339, 1.934], [6.487, 11.494, 8.629], [3.005, 4.641, 10.892], [4.327, 0.747, 7.102], [5.022, 9.434, 8.502], [13.603, 4.267, 8.647], [5.413, 9.611, 13.422], [8.304, 1.774, 8.418], [2.39, 12.932, 7.329], [11.201, 6.329, 11.453], [0.98, 11.312, 2.633], [6.388, 5.385, 3.983], [8.698, 7.546, 0.797], [1.624, 10.602, 6.968], [2.707, 9.547, 2.835], [1.507, 1.13, 10.632], [4.807, 7.601, 12.216], [11.077, 7.777, 13.568], [6.893, 10.361, 4.988], [11.93, 1.493, 12.929], [12.769, 0.696, 10.647], [11.847, 2.621, 9.351], [5.601, 5.565, 13.311], [2.787, 13.018, 9.751], [8.263, 6.875, 3.144], [6.265, 0.203, 5.66], [8.85, 8.972, 4.333], [6.428, 0.311, 11.396], [6.332, 11.512, 2.96], [1.916, 3.125, 9.401], [7.803, 9.646, 13.581], [3.066, 10.028, 5.165], [2.49, 9.242, 8.867], [1.202, 5.665, 12.371], [1.088, 9.408, 10.988], [8.998, 9.239, 6.856], [7.697, 12.096, 6.557], [5.158, 13.542, 9.254], [7.911, 6.74, 9.232], [5.104, 9.054, 6.017], [3.147, 7.076, 2.714], [10.437, 4.035, 10.837]], "Se": [[5.934, 0.133, 3.328], [1.21, 5.663, 3.098], [4.551, 6.917, 4.849], [2.412, 7.933, 12.529], [0.346, 0.177, 6.463], [12.884, 11.017, 4.103], [10.356, 4.081, 5.279], [13.666, 11.635, 0.523], [11.853, 0.839, 1.529], [11.791, 7.251, 4.449], [11.023, 11.74, 6.633], [8.662, 13.213, 0.469], [12.562, 12.057, 10.034], [6.661, 2.755, 11.278], [2.434, 6.958, 7.835], [5.098, 4.359, 7.723], [3.555, 3.357, 2.069], [8.789, 4.43, 9.141], [11.157, 8.863, 8.645], [5.025, 0.402, 0.287], [9.866, 0.301, 4.249], [4.915, 11.127, 11.675], [10.603, 1.608, 7.606], [10.015, 10.439, 2.789], [7.947, 7.002, 6.872], [2.371, 13.186, 3.19], [11.544, 4.959, 1.786], [8.858, 13.632, 10.649], [1.995, 3.553, 5.696], [8.509, 2.836, 2.23], [7.251, 2.439, 5.872], [0.074, 2.984, 13.371], [7.986, 5.781, 13.013], [13.404, 6.207, 10.335], [13.146, 8.192, 1.002], [11.184, 9.969, 12.529], [9.887, 2.72, 12.735]], "Si": [[9.758, 7.912, 10.261], [9.661, 0.83, 2.036], [3.732, 2.293, 0.059], [8.629, 11.469, 9.918], [1.701, 1.393, 12.974], [9.029, 2.43, 4.418], [10.321, 5.671, 3.61], [3.461, 12.686, 1.201], [3.299, 2.922, 7.449], [8.274, 11.254, 1.571], [4.034, 5.828, 9.106], [9.104, 9.79, 11.565], [10.758, 11.202, 8.839], [1.742, 12.747, 13.384], [4.775, 3.638, 12.148], [4.498, 10.644, 1.683], [13.324, 11.748, 6.231], [12.93, 6.596, 2.58]]}}, "structure_relaxed_by_dft": {"cubic_cell_side_angstrom": 13.688, "positions_angstrom": {"Ge": [[2.463, 11.366, 11.533], [5.582, 7.457, 9.898], [0.699, 5.424, 6.335], [4.915, 5.289, 1.985], [6.497, 11.54, 8.585], [2.96, 4.617, 10.916], [4.402, 0.766, 7.146], [5.051, 9.46, 8.551], [13.55, 4.277, 8.579], [5.362, 9.561, 13.416], [8.255, 1.872, 8.33], [2.447, 12.939, 7.303], [11.171, 6.321, 11.395], [0.904, 11.293, 2.67], [6.375, 5.396, 4.053], [8.662, 7.496, 0.752], [1.611, 10.61, 6.966], [2.586, 9.441, 2.755], [1.509, 1.081, 10.547], [4.784, 7.543, 12.255], [11.04, 7.755, 13.511], [6.819, 10.333, 4.971], [11.873, 1.451, 12.858], [12.732, 0.649, 10.574], [11.839, 2.603, 9.289], [5.569, 5.492, 13.329], [2.862, 12.946, 9.737], [8.258, 6.854, 3.111], [6.264, 0.178, 5.646], [8.8, 8.975, 4.288], [6.602, 0.37, 11.45], [6.271, 11.474, 2.927], [1.893, 3.118, 9.357], [7.76, 9.614, 13.542], [2.954, 9.835, 5.148], [2.526, 9.299, 8.894], [1.144, 5.615, 12.385], [1.06, 9.381, 10.952], [9.025, 9.267, 6.781], [7.753, 12.052, 6.517], [5.233, 13.578, 9.349], [7.879, 6.733, 9.226], [5.048, 9.006, 6.061], [3.145, 6.998, 2.762], [10.447, 4.02, 10.786]], "Se": [[5.875, 0.129, 3.307], [1.207, 5.567, 3.026], [4.477, 6.843, 4.981], [2.392, 7.883, 12.541], [0.367, 0.28, 6.551], [12.807, 11.083, 4.172], [10.405, 4.096, 5.26], [13.582, 11.626, 0.546], [11.799, 0.855, 1.503], [11.804, 7.265, 4.413], [11.036, 11.776, 6.692], [8.628, 13.203, 0.448], [12.65, 11.964, 10.031], [6.616, 2.849, 11.087], [2.347, 6.971, 7.939], [5.131, 4.397, 7.812], [3.585, 3.268, 2.087], [8.9, 4.493, 8.982], [11.193, 8.82, 8.663], [4.971, 0.3, 0.227], [9.808, 0.312, 4.246], [4.868, 11.057, 11.636], [10.572, 1.688, 7.507], [9.976, 10.449, 2.758], [7.875, 7.067, 6.866], [2.409, 13.061, 3.272], [11.513, 4.945, 1.742], [9.003, 13.658, 10.553], [2.183, 3.569, 5.633], [8.478, 2.864, 2.239], [7.237, 2.477, 5.855], [0.057, 2.937, 13.329], [7.952, 5.731, 12.932], [13.383, 6.211, 10.267], [13.122, 8.174, 0.963], [11.131, 9.986, 12.54], [9.876, 2.766, 12.723]], "Si": [[9.713, 7.918, 10.247], [9.615, 0.839, 2.031], [3.724, 2.228, 0.043], [8.639, 11.495, 9.881], [1.694, 1.382, 12.889], [9.03, 2.466, 4.419], [10.322, 5.675, 3.591], [3.408, 12.617, 1.221], [3.36, 2.93, 7.473], [8.226, 11.24, 1.545], [3.988, 5.848, 9.155], [9.064, 9.809, 11.543], [10.797, 11.152, 8.876], [1.7, 12.73, 13.39], [4.763, 3.588, 12.13], [4.424, 10.579, 1.687], [13.322, 11.836, 6.282], [12.913, 6.566, 2.534]]}}, "run_times": ["melt and quench on a learned NEP in LAMMPS, and an anneal on PET-MAD-S 1.6, 6 runs (100 atoms): 1,246 to 1,340 s each on 4 vCPUs (AMD EPYC).", "r²SCAN+rVV10 relaxation in VASP, 6 runs (100 atoms): 429 to 1,111 s each on 16 vCPUs (AMD EPYC, Intel Xeon).", "r²SCAN response to a field in VASP, 3 runs (100 atoms): 1,269 to 6,299 s each on 16 vCPUs (AMD EPYC, Intel Xeon).", "r²SCAN+rVV10 force constants in VASP, 3 runs (100 atoms): 396 to 1,523 s each on 16 vCPUs (AMD EPYC).", "r²SCAN+rVV10 elastic constants in VASP, 6 runs (100 atoms): 600 to 1,038 s each on 16 vCPUs (AMD EPYC, Intel Xeon).", "HSE06 levels in VASP, 4 runs (100 atoms): 133 to 165 s each on 16 vCPUs (AMD EPYC).", "r²SCAN optical spectrum in VASP, 4 runs (100 atoms): 392 to 653 s each on 16 vCPUs (AMD EPYC, Intel Xeon).", "r²SCAN response to a field in VASP, with no result: 124 s on 16 vCPUs (AMD EPYC)."]}